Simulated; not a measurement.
{"step": "Rh(CO)* → Rh* + CO*", "face": "Rh(100)", "about": "Part of a network of reactions for the thermal atomic layer deposition of Rh on itself. The slab was cut from the crystal at rev-vdW-DF2's lattice (a = 3.811 Å), and is 7.6 Å thick, with its lowest 60% of atoms held. In rev-vdW-DF2 its surface energy is 14% above that of the lowest face that was tried, (111). In rev-vdW-DF2's tests of this slab with Cl, CO and an adatom, a finer k-mesh than the energies' moved an energy of adsorption by up to 0.01 eV (0.6%), a wider cell (where the site was the same) by 0.007 eV (0.4%), and more held layers by 0.02 eV (1.1%), where the percentages are of those energies' mean size.", "method": "Plane-wave PAW DFT in our DFT code. rev-vdW-DF2 made the structures and vibrations, from starts that learned potentials proposed, and r²SCAN+rVV10, optB88-vdW and RPBE are single points on those structures. optB88-vdW is close kin to rev-vdW-DF2, so their agreement shows little, and RPBE has no dispersion, so it binds large fragments too weakly. A star marks what is adsorbed. Each fragment is alone in its cell on a clean face, where a film that grows is crowded and rough. Energies are electronic, with no zero-point energy unless they say so. The slab is Rh80, with its lowest 48 atoms held, in a cell of 1.16 nm² by 25 Å, with a dipole correction. Its k-mesh is 2×2 shifted for structures and 3×3 for energies, which are extrapolated from a Gaussian smearing of 0.2 eV. Each energy had a search for lower electronic states. rev-vdW-DF2's also tested for a magnet, and the other methods have spin only where it found one. Wavenumbers are with the slab held still, so by the reduced mass the stretch of a bond to one of its atoms is too low, by up to about half where that atom is much the lighter. Reactants and products are each at their lowest found, and apart, from runs that aren't among those timed here. Atoms count as bonded within 1.22 times the sum of their covalent radii plus 0.1 Å, and hollows of different stacking aren't told apart.", "search": "The learned potential PET-MAD began 18 scans and 40 guesses with the bonds half made, and refined the lowest, which it also tried at 24 other places. Another learned potential climbed from 32 copies of the lowest tops. DFT tried 2 of the lowest paths, and a lower one may exist. Moves between sites and conformers are taken to be faster than the step. One calculator jumped between all these structures, which is the likely cause of any warning on its trajectory's energy.", "known_errors": ["Against 15 barriers of small molecules on Ru, Rh, Ir and NiAl, derived from measurements (three are those of functionals that match molecular beams, one of them RPBE), the mean absolute error was 0.41 eV (46% of the mean size) in rev-vdW-DF2, 0.50 (55%) in r²SCAN+rVV10, 0.35 (39%) in optB88-vdW and 0.16 (18%) in RPBE. On average rev-vdW-DF2 put the 7 from the gas 0.56 eV (77%) too low, the 5 splittings on the surface 0.29 eV (31%) too low and the 3 recombinations 0.28 eV (22%) too high. In rev-vdW-DF2, 29 differences between them of over 0.2 eV (0.87 on average) were 58% off, and 86% had the right sign. So rev-vdW-DF2 missed our pass mark (0.2 eV and 25%, with differences under 50% off and 85% right in sign). RPBE met it. Trends between faces are barely tested. No measured case had a halogen, a precursor or a large ligand, or was on Mo or a silicide.", "In all 26 whole reactions that were checked against tabulated enthalpies (of metal halides, carbonyls and RuO₄), all four methods put the way from the gaseous precursor to the film too far uphill, by a mean 1.6 to 1.9 eV a molecule (47% to 57% of the mean size). Their spread doesn't show this error, and how it's shared among the steps is unknown.", "A random 162 steps were searched again on PET-MAD alone, about three times as hard and from another seed. In rev-vdW-DF2 its top was over 0.1 eV lower (about 14% of a typical barrier) in 24, and that much higher in 11. Only 10 of the lower ones were converged saddles that lead to the products, and those were at most 0.5 eV lower.", "As a test of the program alone, VASP made r²SCAN+rVV10 single points on the same structures for 1099 steps of smaller fragments without spin. Its barriers differed from our DFT code's by a mean 0.004 eV (0.6% of their mean size), and by at most 0.03."], "outcome": "The top is a saddle that was converged on DFT's forces, with a negative curvature along its mode. DFT relaxations from its two sides gave the structures before and after it. Those could stop at 0.05 eV/Å, so either may be a shelf and no true minimum.", "top_above_the_reactants_eV": {"rev-vdW-DF2": 0.23, "r²SCAN+rVV10": 0.24, "optB88-vdW": 0.17, "RPBE": 0.12, "range": "0.12 eV, 63% of their mean size (0.07 eV without RPBE)"}, "reaction_energy_eV": {"rev-vdW-DF2": -0.11, "r²SCAN+rVV10": -0.09, "optB88-vdW": -0.16, "RPBE": -0.18, "range": "0.09 eV, 67% of their mean size (0.07 eV without RPBE)", "signs": "agree"}, "rates": {"about": "By transition-state theory, at kT/h over the highest in free energy of the top and the two sides, with no tunnelling, diffusion or count of equivalent paths. Where two fragments meet, a constant is per site, and is to be multiplied by both coverages. The adsorbate's atoms vibrate harmonically on a rigid slab, with imaginary modes and those under 50 cm⁻¹ raised to that, which understates the entropy of what is loosely bound.", "°C": [200, 300, 400], "forward": {"rev-vdW-DF2_zero_point_change_to_the_top_eV": 0.0, "rev-vdW-DF2_prefactor_over_the_top_at_300_°C_per_s": "1.0e+13", "log10_rate_constant_per_s": {"rev-vdW-DF2": [10.5, 11.0, 11.3], "r²SCAN+rVV10": [10.4, 10.9, 11.2], "optB88-vdW": [11.1, 11.5, 11.7], "RPBE": [11.7, 11.9, 12.1], "range": [1.3, 1.0, 0.9], "range_without_RPBE": [0.7, 0.6, 0.5]}}, "backward": {"rev-vdW-DF2_zero_point_change_to_the_top_eV": -0.01, "rev-vdW-DF2_prefactor_over_the_top_at_300_°C_per_s": "5.0e+12", "log10_rate_constant_per_s": {"rev-vdW-DF2": [9.1, 9.7, 10.2], "r²SCAN+rVV10": [9.2, 9.8, 10.3], "optB88-vdW": [9.2, 9.8, 10.2], "RPBE": [9.4, 10.0, 10.4], "range": [0.3, 0.3, 0.2], "range_without_RPBE": [0.1, 0.1, 0.1]}}}, "in_rev-vdW-DF2": {"apart": {"Rh(CO)*": "Rh to 4 Rh; C to 2 Rh", "Rh*": "Rh to 4 Rh", "CO*": "C to 2 Rh"}, "along_the_path": {"before": {"eV_against_the_top_on_the_structures_mesh": -0.15, "parting_Rh1–C2_Å": 1.99, "bonded": "Rh to 4 Rh; C to 1 Rh"}, "top": {"eV_against_the_top_on_the_structures_mesh": 0.0, "parting_Rh1–C2_Å": 2.56, "bonded": "Rh to 4 Rh; C to 1 Rh"}, "after": {"eV_against_the_top_on_the_structures_mesh": -0.31, "parting_Rh1–C2_Å": 3.26, "bonded": "Rh to 4 Rh; C to 2 Rh"}}, "at_the_top": {"bonds_to_the_slab_Å": {"Rh1–Rh(s)": [2.51, 2.55, 2.55, 2.61], "C2–Rh(s)": [1.85]}, "own_bonds_Å": {"C2–O3": 1.16}, "bader_charge_e": -0.16, "bader_charges_e": {"Rh1": 0.04, "C2": 0.9, "O3": -1.1}, "work_function_eV": {"clean": 5.37, "with_it": 5.28}, "d_band_centre_of_the_bonded_atoms_when_clean_eV": -1.7, "largest_move_of_a_slab_atom_Å": 0.24, "wavenumbers_cm-1": "98i 24 99 113 162 236 336 435 1925", "structure_Å": "Rh1 0.00 0.00 1.72; C2 1.79 1.81 2.01; O3 2.00 2.03 3.13; Rh(s) -1.30 -1.30 0.02; Rh(s) -1.28 1.43 0.05; Rh(s) 1.43 -1.28 0.05; Rh(s) 1.50 1.50 0.21"}}, "run_times": ["a search for a fragment's poses with the learned potential PET-MAD (83 atoms): 470 s on 16 vCPUs (AMD EPYC).", "a search for a step's saddles with the learned potential PET-MAD (83 atoms): 519 s on 16 vCPUs (Intel Xeon).", "rev-vdW-DF2 search for a saddle and its ends in our DFT code, with the learned potential PET-MAD choosing the steps (83 atoms): 2,186 s on 16 vCPUs (Intel Xeon).", "rev-vdW-DF2 relaxation of a slab in our DFT code (80 atoms): 67 s on 16 vCPUs (Intel Xeon).", "rev-vdW-DF2 single point on a slab in our DFT code, with a search for lower electronic states, 3 runs (80 to 83 atoms): 36 to 678 s each on 16 vCPUs (AMD EPYC).", "r²SCAN+rVV10 single point on a slab in our DFT code, with a search for lower electronic states, 2 runs (80 to 83 atoms): 157 to 429 s each on 16 vCPUs (AMD EPYC, Intel Xeon).", "optB88-vdW single point on a slab in our DFT code, with a search for lower electronic states, 2 runs (80 to 83 atoms): 74 to 129 s each on 16 vCPUs (AMD EPYC, Intel Xeon).", "RPBE single point on a slab in our DFT code, with a search for lower electronic states, 2 runs (80 to 83 atoms): 65 to 153 s each on 16 vCPUs (Intel Xeon).", "searches for saddles and their ends with a learned potential, and not DFT (83 atoms): 7 s on one shared H100.", "rev-vdW-DF2 force constants of an adsorbate by finite differences in our DFT code (83 atoms): 390 s on 16 vCPUs (AMD EPYC)."]}